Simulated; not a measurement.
{"formula": "Y2Fe3CoSi4", "space_group": "P-4m2", "property": "relaxed structure and formation energy", "method": {"name": "r²SCAN", "program": "dft", "known_error": "On magnetic metals in our tests, it missed measured formation enthalpies by 0.08 eV per atom and volumes by 2% on average. Its competing phases and elements may have used any of our builds. Put on one zero, their energies agreed within 0.13 meV per atom in nine of ten, but about one magnetic run in fifty ended in another state."}, "notes": ["A learned potential took the relaxation's first steps, and DFT finished it. No distortion of lower symmetry was looked for, except any that an order of spins or orbitals brings, so the crystal may be unstable against one.", "The hull is built from a list of measured and predicted phases of these elements, in the same method. Most of those were relaxed by a learned potential and then loosely by DFT, which in a few left the potential's cell as it was.", "In our tests the cohesive energies of 22 transition metals missed by 0.4 eV per atom on average, and a compound carries its elements' errors in proportion.", "The states at the Fermi level are averaged over about 0.1 eV.", "A label such as Fe1 counts that element's sites, in the structure's order.", "Our list of phases has no other structure of this formula, so none was compared.", "r²SCAN puts the magnetic metals Cr, Fe and Co too low in energy beside many of their compounds, so one that has been made can seem unstable, most of all where that element is among its competing phases. In our tests, the formation energies of CoSb, Co₂P, Zr₂Co, HfCo₂, FeGe, FeSi and Cr₃Si lay about 0.1 to 0.2 eV per atom above measured ones, but those of Pt's alloys with Cr or Fe (CrPt₃, FePt, FePt₃ and Fe₃Pt) lay about as far below.", "r²SCAN can give a metal moments that are too large, or that the real one lacks, and can choose the wrong order."], "caution": "Some of these results are doubtful; see the notes after them.", "structure": {"cell": {"a": 3.9, "c": 9.944}, "sites": [["Y", "2g", 0, 0.5, 0.262], ["Fe", "1a", 0, 0, 0], ["Fe", "1b", 0.5, 0.5, 0], ["Fe", "1c", 0.5, 0.5, 0.5], ["Co", "1d", 0, 0, 0.5], ["Si", "2g", 0, 0.5, 0.6133], ["Si", "2g", 0, 0.5, 0.8621]], "relaxed_in": "r²SCAN", "before_relaxation": {"source": "a guess, made by putting other elements into another crystal's structure, and relaxing or resizing it with learned potentials", "space_group": "P-4m2", "cell": {"a": 3.921, "c": 9.6}, "sites": [["Y", "2g", 0, 0.5, 0.2533], ["Fe", "1a", 0, 0, 0], ["Fe", "1b", 0.5, 0.5, 0], ["Fe", "1c", 0.5, 0.5, 0.5], ["Co", "1d", 0, 0, 0.5], ["Si", "2g", 0, 0.5, 0.6162], ["Si", "2g", 0, 0.5, 0.8802]]}}, "values": {"formation_energy_eV_per_atom": -0.6, "energy_above_hull_meV_per_atom": 23, "cohesive_energy_eV_per_atom": 5.16, "band_gap_eV": 0.0, "states_at_fermi_level_per_eV_per_atom": 0.49, "unenhanced_sommerfeld_coefficient_mJ_per_K2_per_mol_of_atoms": 1.16, "density_g_per_cm3": 5.67, "volume_Å3_per_atom": 15.13, "magnetic_order": "ferrimagnetic", "kind_of_order_is_decided_in_this_method": false, "net_moment_μB_per_formula_unit": 4.57, "dimensions_of_bonding": 3, "is_polar": false, "nearest_neighbours_Å": {"Co–Si": 2.25, "Fe–Si": 2.25, "Y–Si": 3.02}, "neighbours": {"Y": "8 Si at 3.02 Å, 6 Fe (2 at 3.07 and 4 at 3.25 Å) and 2 Co at 3.07 Å [1 more Si at 3.49 Å]", "Fe1 and Fe2": "4 Si at 2.38 Å, 4 Fe at 2.76 Å and 4 Y at 3.25 Å", "Fe3": "4 Si at 2.25 Å, 4 Co at 2.76 Å and 4 Y at 3.07 Å", "Co": "4 Si at 2.25 Å, 4 Fe at 2.76 Å and 4 Y at 3.07 Å", "Si1": "2 Fe at 2.25 Å, 2 Co at 2.25 Å, 1 Si at 2.47 Å and 4 Y at 3.02 Å [1 more Y at 3.49 Å]", "Si2": "4 Fe at 2.38 Å, 1 Si at 2.47 Å and 4 Y at 3.02 Å"}, "shortest_distances_of_other_pairs_Å": {"Y–Y": 3.9, "Co–Co": 3.9}, "lowest_mixture_of_other_formulas": [{"formula": "YFe2Si2", "space_group": "I4/mmm", "share_of_atoms": 0.75, "formation_energy_eV_per_atom": -0.578, "structure_is_from": "the Materials Project"}, {"formula": "YCo2Si2", "space_group": "I4/mmm", "share_of_atoms": 0.25, "formation_energy_eV_per_atom": -0.76, "structure_is_from": "the Materials Project"}], "energy_above_that_mixture_meV_per_atom": 23}, "notes_on_the_results": {"notes": ["The formation energy is relative to hcp Y (ferromagnetic in r²SCAN, unlike the real metal; the moments lower that metal by about 40 meV per Y atom), ferromagnetic bcc Fe, ferromagnetic fcc Co (lower in r²SCAN than its usual form) and diamond Si.", "The magnetic order is undecided, since the lowest states are too close to rank with confidence."]}, "run_times": {"relaxation_and_ground_state": ["The learned potential PET-OMat, first guess at the structure, which DFT may not use (10 atoms): 12 s on 4 vCPUs (AMD EPYC).", "r²SCAN single point, 4 runs (10 atoms, spin-polarised): from 3.6 min (64 k-points) to 6.3 min (288 k-points, light settings) on 4 vCPUs (AMD EPYC), summing to 21 min.", "r²SCAN relaxation, 12 runs (spin-polarised): from 14 s (10 atoms, 256 k-points, 2 steps) to 3.0 min (20 atoms, 147 k-points, 10 steps) on 16 vCPUs (AMD EPYC), summing to 15 min.", "r²SCAN single point, 26 runs: from 14 s (10 atoms, 294 k-points, light settings) to 69 s (10 atoms, 294 k-points, spin-polarised, light settings) on 4 vCPUs (AMD EPYC), summing to 15 min.", "r²SCAN single point, 25 runs (spin-polarised): from 15 s (10 atoms, 588 k-points) to 2.8 min (20 atoms, 392 k-points) on 16 vCPUs (AMD EPYC), summing to 24 min.", "r²SCAN relaxation, 2 runs (20 atoms, 128 k-points, spin-polarised, 7 steps): 12 to 14 min each on 16 vCPUs (AMD EPYC).", "r²SCAN single point with band energies (10 atoms, 588 k-points, bands at 156 k-points, spin-polarised): 27 s on 16 vCPUs (AMD EPYC).", "Together these used 20 vCPU-hours."]}}